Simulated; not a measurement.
{"formula": "FeSb(P2O7)2", "space_group": "Pna2_1", "property": "electric field gradients and quadrupole couplings", "method": {"name": "r²SCAN+U (U = 2.5 eV on Fe)", "program": "dft", "known_error": "In our tests on 74 crystals, none a known magnet or with a U, 83 quadrupole couplings lay typically 10% from the measured ones, but small ones can be far off, and in four salts with nearly degenerate d orbitals Fe's Mössbauer splittings were mostly 1.6 to 3 times too large."}, "notes": ["The gradients are for atoms at rest. Vzz is the tensor's principal value of largest size. A coupling is the size of eQVzz/h, for the isotope's tabulated quadrupole moment Q (Stone, IAEA, INDC(NDS)-0833, 2021). A site's number counts its element's sites in the structure's order.", "Spin–orbit coupling is left out, which can move the gradients at and beside Sb. In our tests it moved some heavy elements' by next to nothing, and Bi's in Bi₂Se₃ by over half.", "The gradients are those of the magnetic state, whose order, uneven filling of the orbitals or slight distortion can give a site a gradient or an asymmetry that the structure's symmetry forbids. Where it makes a site's atoms differ, the largest is given. An NQR line leaves out the hyperfine field of that order, which would split it.", "The remaining notes are on the crystal's structure and ground state.", "In our tests on oxides, the gap in r²SCAN with a U missed measured ones by 0.5 eV on average, and was about as often too wide as too narrow.", "r²SCAN+U can choose the wrong magnetic order, or give one to a crystal that really has none."], "caution": "Some of these results are doubtful; see the notes after them.", "structure": {"cell": {"a": 7.88, "b": 15.943, "c": 7.901}, "sites": [["Fe", "4a", 0.0109, 0.1263, -0.0012], ["Sb", "4a", 0.0211, 0.3771, 0.4961], ["P", "4a", 0.0929, 0.8148, 0.1103], ["P", "4a", 0.1003, 0.5682, 0.3751], ["P", "4a", 0.1069, 0.3253, 0.1081], ["P", "4a", 0.1223, 0.0728, 0.3975], ["O", "4a", 0.0125, 0.3163, 0.2815], ["O", "4a", 0.0245, 0.4265, 0.7239], ["O", "4a", 0.01, 0.4056, 0.0318], ["O", "4a", 0.024, 0.9983, 0.4555], ["O", "4a", 0.0612, 0.1545, 0.5008], ["O", "4a", 0.068, 0.249, 0.0048], ["O", "4a", 0.069, 0.7195, 0.1199], ["O", "4a", 0.103, 0.8549, 0.2793], ["O", "4a", 0.1201, 0.0965, 0.2139], ["O", "4a", 0.1389, 0.4746, 0.4049], ["O", "4a", 0.1917, 0.5644, 0.9593], ["O", "4a", 0.2107, 0.8511, 0.6235], ["O", "4a", 0.2388, 0.1163, 0.8621], ["O", "4a", 0.2481, 0.3302, 0.5058]], "relaxed_in": "r²SCAN+U (U = 2.5 eV on Fe)", "starting_structure": "a calculated one from the Materials Project"}, "values": {"sites": {"Fe": {"Vzz_1e21_V_per_m2": -2.96, "asymmetry": 0.89}, "Sb": {"Vzz_1e21_V_per_m2": 3.35, "asymmetry": 0.3, "Vzz_axis": "at 55° to its shortest bond (to O)", "isotope": "121Sb", "quadrupole_coupling_size_MHz": 44.0, "highest_NQR_line_MHz": 13.0}, "P1": {"Vzz_1e21_V_per_m2": -3.95, "asymmetry": 0.71}, "P2": {"Vzz_1e21_V_per_m2": -4.43, "asymmetry": 0.6}, "P3": {"Vzz_1e21_V_per_m2": 5.57, "asymmetry": 0.94}, "P4": {"Vzz_1e21_V_per_m2": 5.6, "asymmetry": 0.97}, "O1": {"Vzz_1e21_V_per_m2": 13.2, "asymmetry": 0.5, "isotope": "17O", "quadrupole_coupling_size_MHz": 8.16, "highest_NQR_line_MHz": 2.34}, "O2": {"Vzz_1e21_V_per_m2": 13.2, "asymmetry": 0.41, "isotope": "17O", "quadrupole_coupling_size_MHz": 8.18, "highest_NQR_line_MHz": 2.38}, "O3": {"Vzz_1e21_V_per_m2": 14.2, "asymmetry": 0.37, "isotope": "17O", "quadrupole_coupling_size_MHz": 8.8, "highest_NQR_line_MHz": 2.57}, "O4": {"Vzz_1e21_V_per_m2": 10.3, "asymmetry": 0.2, "isotope": "17O", "quadrupole_coupling_size_MHz": 6.41, "highest_NQR_line_MHz": 1.91}, "O5": {"Vzz_1e21_V_per_m2": 14.2, "asymmetry": 0.34, "isotope": "17O", "quadrupole_coupling_size_MHz": 8.79, "highest_NQR_line_MHz": 2.58}, "O6": {"Vzz_1e21_V_per_m2": 10.1, "asymmetry": 0.28, "isotope": "17O", "quadrupole_coupling_size_MHz": 6.24, "highest_NQR_line_MHz": 1.84}, "O7": {"Vzz_1e21_V_per_m2": 13.4, "asymmetry": 0.24, "isotope": "17O", "quadrupole_coupling_size_MHz": 8.28, "highest_NQR_line_MHz": 2.46}, "O8": {"Vzz_1e21_V_per_m2": 9.73, "asymmetry": 0.08, "isotope": "17O", "quadrupole_coupling_size_MHz": 6.02, "highest_NQR_line_MHz": 1.8}, "O9": {"Vzz_1e21_V_per_m2": 10.5, "asymmetry": 0.09, "isotope": "17O", "quadrupole_coupling_size_MHz": 6.48, "highest_NQR_line_MHz": 1.94}, "O10": {"Vzz_1e21_V_per_m2": 12.8, "asymmetry": 0.32, "isotope": "17O", "quadrupole_coupling_size_MHz": 7.95, "highest_NQR_line_MHz": 2.34}, "O11": {"Vzz_1e21_V_per_m2": 13.6, "asymmetry": 0.33, "isotope": "17O", "quadrupole_coupling_size_MHz": 8.44, "highest_NQR_line_MHz": 2.48}, "O12": {"Vzz_1e21_V_per_m2": 10.4, "asymmetry": 0.16, "isotope": "17O", "quadrupole_coupling_size_MHz": 6.43, "highest_NQR_line_MHz": 1.92}, "O13": {"Vzz_1e21_V_per_m2": 9.58, "asymmetry": 0.21, "isotope": "17O", "quadrupole_coupling_size_MHz": 5.93, "highest_NQR_line_MHz": 1.76}, "O14": {"Vzz_1e21_V_per_m2": 13.1, "asymmetry": 0.24, "isotope": "17O", "quadrupole_coupling_size_MHz": 8.13, "highest_NQR_line_MHz": 2.41}}}, "ground_state": {"method": "r²SCAN+U", "program": "dft", "energy_above_hull_meV_per_atom": 6, "magnetic_order": "antiferromagnetic"}, "notes_on_the_results": {"notes": ["By Löwdin's projections, Sb's p orbital along the axis of Vzz holds 0.54 electrons, and the two across it 0.55 each on average. These counts move charge from anions to cations, so they compare only between sites with like neighbours, and to about 0.03 electron. In our tests an imbalance of under 0.2 electron followed the gradient poorly.", "Where the asymmetry is near 1, Vzz's sign and axis say little."]}, "run_times": {"this_property": ["r²SCAN+U single point with electric field gradients (80 atoms, 48 k-points, spin-polarised): 6.2 min on 16 vCPUs (AMD EPYC).", "r²SCAN+U single point (80 atoms, 48 k-points, spin-polarised): 6.1 min on 16 vCPUs (AMD EPYC).", "Together these used 3.3 vCPU-hours."]}}